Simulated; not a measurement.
{"formula": "AlPaTiO6", "space_group": "P-31c", "property": "Bader charges", "method": {"name": "r²SCAN, with Bader's analysis of the density", "program": "our DFT code", "known_error": "In our tests on over 100 crystals, our DFT code's and VASP's mean charges of an element differed by 0.01 e in the median, and by about 0.3 e at most, in perchlorates, where our DFT code's match a calculation with all the electrons."}, "notes": ["A Bader charge is not an oxidation state: in a salt it's usually smaller, and in an alloy it also counts how the atoms share the space.", "Our own script averages the atoms' charges, and gives any maximum of the density on a bond between two like atoms of a non-metal or metalloid to those atoms.", "The values leave out spin–orbit coupling.", "The remaining notes are on the crystal's structure and ground state.", "Few compounds of Pa have been made, so a missing competing phase is likelier than usual.", "Where empty 5f levels set the gap, that in r²SCAN can be far narrower than a hybrid functional's, and we haven't tested it against measurement.", "With spin–orbit coupling a gap in r²SCAN is usually too narrow, so it needn't be nearer the real one than the gap without."], "values": {"mean_charges_e": {"Al": 2.59, "Pa": 3.09, "Ti": 2.36, "O": -1.34}, "mean_basin_volumes_Å3": {"Al": 3.1, "Pa": 15.6, "Ti": 6.7, "O": 12.8}}, "structure": {"cell": {"a": 4.975, "c": 9.522}, "sites": [["Al", "2c", "1/3", "2/3", 0.25], ["Pa", "2b", 0, 0, 0], ["Ti", "2d", "2/3", "1/3", 0.25], ["O", "12i", 0.0078, 0.358, 0.1386]], "relaxed_in": "r²SCAN", "starting_structure": "a calculated one from the Alexandria database"}, "ground_state": {"method": "r²SCAN", "program": "our DFT code", "energy_above_hull_meV_per_atom": 14, "magnetic_order": "none"}, "run_times": {"this_property": ["Our DFT code, r²SCAN single point with Bader charges (18 atoms, 256 k-points): 38 s on 4 vCPUs (Intel Xeon)."]}}